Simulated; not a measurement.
{"formula": "Yb2TeO6", "space_group": "P321", "property": "magnetic ground state among collinear orders", "method": {"name": "r²SCAN", "program": "dft", "known_error": "On compounds of Ce, Yb and the actinides in our tests, it told rightly whether a magnet has a net moment or is an antiferromagnet in 29 of 41, and gave moments to 30 of 43 that have no magnetic order. Its competing phases and elements may have used any of our builds. Put on one zero, their energies agreed within 0.13 meV per atom in nine of ten, but about one magnetic run in fifty ended in another state."}, "notes": ["The moments are spins alone, and a site's is that within a sphere whose radius is about 0.4 of its atom's shortest bond.", "A label such as Yb1 counts that element's sites, in the structure's order.", "The values with spin–orbit coupling rest on a further run, with no atom moved and the spins started along c. All the others leave it out.", "A real form can lie above another if it is made at high pressure or temperature. DFT can also misrank two forms, as r²SCAN puts rutile above anatase, and hcp Co above bcc.", "r²SCAN binds trivalent Yb too weakly, by about 0.6 eV for each Yb atom beyond its usual error, and divalent YbCl₂ by 0.4, in our tests against measurement. It also puts Yb's filled 4f levels too high, which narrows the gap of a compound of divalent Yb or closes it.", "The ground state's band edges weren't searched for again with spin–orbit coupling, so its gap with that may be too wide. The ground state's two gaps alone don't show whether spin–orbit coupling has inverted the bands.", "Beside the open 4f shell of trivalent Ce, Eu or Yb, the gap in r²SCAN usually opens at the 4f levels, and was 4 to 8 times too narrow in our tests on five oxides.", "With spin–orbit coupling a gap in r²SCAN is usually too narrow, unless the bands are inverted, so it needn't be nearer the real one than the gap without."], "caution": "Some of these results are doubtful; see the notes after them.", "structure": {"cell": {"a": 9.014, "c": 5.074}, "sites": [["Yb", "3e", 0.3765, 0, 0], ["Yb", "3f", 0.7141, 0, 0.5], ["Te", "1a", 0, 0, 0], ["Te", "2d", "1/3", "2/3", 0.499], ["O", "6g", 0.0799, 0.2013, 0.2135], ["O", "6g", 0.1316, 0.589, 0.2845], ["O", "6g", 0.2233, 0.463, 0.7149]], "relaxed_in": "r²SCAN", "starting_structure": "a calculated one from the Materials Project"}, "values": {"magnetic_order": "ferromagnetic", "kind_of_order_is_decided_in_this_method": false, "net_moment_μB_per_formula_unit": 2.0, "magnetisation_T": 0.2, "site_moments_μB": {"Yb1": 0.93, "Yb2": 0.94}, "with_spin_orbit": {"sizes_of_spin_moments_μB": {"Yb": 0.86}, "net_spin_moment_μB_per_formula_unit": 1.83}, "without_it_on_the_same_k_points": {"sizes_of_spin_moments_μB": {"Yb": 0.93}, "net_spin_moment_μB_per_formula_unit": 2.0}, "list_of_orders": [{"order": "parallel spins", "energy_meV_per_magnetic_atom": 0}, {"order": "spins opposed in 1/3 of the Yb1–Yb2 pairs at 3.96 Å, none of the Yb2–Yb2 pairs at 4.46 Å and 2/3 of the Yb1–Yb1 pairs at 4.90 Å", "energy_meV_per_magnetic_atom": 0.6}, {"order": "spins opposed in half of the Yb1–Yb2 pairs at 3.96 Å, none of the Yb2–Yb2 pairs at 4.46 Å and none of the Yb1–Yb1 pairs at 4.90 Å", "energy_meV_per_magnetic_atom": 0.9}, {"order": "spins opposed in all of the Yb1–Yb2 pairs at 3.96 Å, none of the Yb2–Yb2 pairs at 4.46 Å and none of the Yb1–Yb1 pairs at 4.90 Å", "energy_meV_per_magnetic_atom": 1.6}]}, "ground_state": {"method": "r²SCAN", "program": "dft", "energy_above_hull_meV_per_atom": 6}, "notes_on_the_results": {"notes": ["By their coarse meshes of k-points, the list's energies can be several meV off.", "The crystal lies 6 meV per atom above another structure of this formula, one built by analogy with a form of Tm₂TeO₆, in space group P2_12_12_1.", "The magnetic order is undecided, since the lowest states are too close to rank with confidence. One of them has a net moment of 1.3 μB per formula unit, and the values are for another.", "This is the lowest state found from 19 collinear starts. The list's distances and energies, per Yb, are from rougher runs with fewer k-points, on the structure relaxed from parallel spins. With the full k-points, and relaxed only where that promised a gain, the best other state lies 0.7 meV per Yb higher. In the rougher runs, an opposed order at +0.9 meV per Yb has a gap in r²SCAN that is 0.07 eV wider than parallel spins'. The list leaves out further states, from +3.5 up."]}}